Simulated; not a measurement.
{"formula": "ZnVAsO6", "space_group": "P-31c", "property": "Seebeck coefficient against doping and temperature", "of": {"carriers": "holes"}, "method": {"name": "Boltzmann equation at a constant relaxation time, on HSE06's bands with spin–orbit coupling, as our own script fitted them to its levels and r²SCAN's", "program": "The DFT code and BoltzTraP2 26.3.1", "known_error": "In our only tests with gaps over 1 eV in r²SCAN, on three oxides and TiCoSb, whose gaps reach 2.2 eV, it fell short of all 14 measured coefficients, typically by a third. Our checks add no k-points between the lines that a note describes, so a value can occasionally be off by several times what they show, above all where many bands cross near an edge, as in a supercell."}, "notes": ["Each mass is that of one parabolic band with as many holes and the same conductivity or Seebeck coefficient.", "The values without an axis are for grains of all orientations side by side.", "While one sign of carrier conducts, the coefficient depends on how the relaxation time changes with energy, and not on its length. The second set of values has scattering in proportion to the density of states, which in doped crystals missed measurements by more, nearly always falling short, and sometimes had the wrong sign.", "Doping only moves the Fermi level in the static crystal's bands, which is crude at 10²¹ per cm³. Phonon drag and polarons are left out, and whether the crystal can be so doped or so heated isn't calculated.", "The remaining notes are on the crystal's structure and ground state.", "The gap in r²SCAN is typically 20 to 30% too narrow, by our tests."], "caution": "Some of these results are doubtful; see the notes after them.", "structure": {"cell": {"a": 4.841, "c": 8.912}, "sites": [["Zn", "2b", 0, 0, 0], ["V", "2c", "1/3", "2/3", 0.25], ["As", "2d", "2/3", "1/3", 0.25], ["O", "12i", 0.0069, 0.366, 0.6368]], "relaxed_in": "r²SCAN", "starting_structure": "a calculated one from the Alexandria database"}, "values": {"net_doping_per_cm3": [1e+18, 1e+19, 1e+20, 1e+21], "seebeck_coefficient_microvolt_per_K": {"300 K": [728, 530, 332, 140], "600 K": [793, 594, 396, 200], "900 K": [832, 633, 435, 238]}, "seebeck_coefficient_with_scattering_by_density_of_states_microvolt_per_K": {"300 K": [704, 505, 306, 108], "600 K": [760, 562, 363, 166], "900 K": [800, 601, 403, 206]}, "seebeck_coefficient_by_axis_microvolt_per_K": {"a": {"300 K": [741, 542, 344, 155], "600 K": [811, 613, 414, 218], "900 K": [848, 650, 452, 254]}, "c": {"300 K": [721, 523, 324, 130], "600 K": [781, 582, 384, 187], "900 K": [819, 620, 422, 225]}}, "conductivity_over_relaxation_time_1e18_per_ohm_m_s": {"300 K": [0.015, 0.15, 1.4, 13], "600 K": [0.011, 0.11, 1.1, 10], "900 K": [0.0085, 0.085, 0.85, 8.0]}, "conductivity_over_relaxation_time_by_axis_1e18_per_ohm_m_s": {"a": {"300 K": [0.0076, 0.076, 0.76, 7.4], "600 K": [0.0066, 0.066, 0.66, 6.3], "900 K": [0.0055, 0.055, 0.55, 5.3]}, "c": {"300 K": [0.029, 0.29, 2.8, 26], "600 K": [0.02, 0.2, 2.0, 18], "900 K": [0.015, 0.15, 1.4, 13]}}, "fermi_level_below_the_valence_band_top_eV": {"300 K": [-0.17, -0.11, -0.05, 0.03], "600 K": [-0.38, -0.26, -0.14, -0.01], "900 K": [-0.62, -0.44, -0.26, -0.07]}, "conductivity_mass_in_electron_masses": {"300 K": [1.9, 1.9, 1.9, 2.1], "600 K": [2.5, 2.5, 2.6, 2.8], "900 K": [3.3, 3.3, 3.3, 3.5]}, "seebeck_mass_in_electron_masses": {"300 K": [6.1, 6.1, 6.1, 5.5], "600 K": [5.1, 5.1, 5.0, 4.8], "900 K": [4.6, 4.6, 4.6, 4.4]}, "highest_power_factor_over_relaxation_time_1e10_W_per_m_K2_s": {"300 K": 27, "600 K": 41, "900 K": 45}, "doping_at_that_power_factor_per_cm3": {"300 K": 7e+20, "600 K": 1e+21, "900 K": 1e+21}, "seebeck_coefficient_at_that_power_factor_microvolt_per_K": {"300 K": 173, "600 K": 200, "900 K": 238}, "gap_of_these_bands_eV": 2.72}, "ground_state": {"method": "r²SCAN", "program": "dft", "energy_above_hull_meV_per_atom": 81, "magnetic_order": "none"}, "notes_on_the_results": {"notes": ["The bands are r²SCAN's, corrected by a fit to HSE06's own levels at 38 k-points. Near the edges the fit misses a point that is left out of it by about 4 meV, on average.", "The bands have a gap of 2.72 eV, against a gap of 1.64 eV in r²SCAN with spin–orbit coupling.", "Within 0.3 eV of their top, the valence bands have maxima at a point near k = (0.27, 0, 0) (one valley), at a point near k = (0.36, −0.18, 0.19) (6 valleys, 0.17 eV lower), at L (3 valleys, 0.20 eV lower) and at Γ (one valley, 0.24 eV lower). Here k is in the reciprocal axes of the conventional cell. Valleys with a barrier of under 15 meV between them count as one. Where two bands cross, the interpolation can make the crossing look like a valley.", "The sums count the calculated bands' states within 1.2 eV of the band edges, with BoltzTraP2's limit on the Fermi function's argument (fd._FD_XMAX) set to 60. For the second set, our script finds the mean squared velocity at each energy in bins of 0.005 meV, on up to eight randomly shifted k-meshes.", "BoltzTraP2 interpolated the bands from 368 k-points that symmetry leaves distinct, and misses further points near the edges by about 1 meV. The crystal's lattice planes lie up to 8.9 Å apart, so each k-point near a band edge was put on a line of 20 across the zone, at right angles to those planes. As a check, the sums were repeated with lines of half as many, and with a Fourier series that is smoother from one line to the next, each time with other random shifts. That changes the given tables of Seebeck coefficients and conductivities by 3% or less, with a coefficient's size taken as at least 86 μV/K and at most 500.", "The highest power factor is sought among the dopings of 10¹⁷ to 10²¹ per cm³ that give the coefficient the carriers' own sign, and leave the Fermi level within 0.5 eV of the gap. At 600 and 900 K it is still rising at one of those limits."]}, "run_times": {"this_property": ["r²SCAN+SOC single point with band energies, 4 runs (18 atoms, 75 k-points): from 12 s (bands at 8 k-points) to 34 s (bands at 58 k-points) on 16 vCPUs (Intel Xeon), summing to 93 s.", "Gaussian-process model of a hybrid's correction to the bands, 3 runs: 1 to 2 s each on 4 vCPUs (AMD EPYC), summing to 5 s.", "HSE06+SOC single point with band energies, 3 runs (18 atoms, 32 k-points, light settings): from 2.0 min (bands at 12 k-points) to 4.6 min (bands at 9 k-points) on 16 vCPUs (Intel Xeon), summing to 8.9 min.", "r²SCAN+SOC single point with band energies, 3 runs (18 atoms, 75 k-points): from 33 s (bands at 86 k-points) to 69 s (bands at 85 k-points) on 16 vCPUs (Intel Xeon), summing to 2.2 min.", "BoltzTraP2, band interpolation and Boltzmann transport, 3 runs (18 atoms, 16 bands): from 26 s (188 irreducible k-points) to 28 s (368 irreducible k-points) on 4 vCPUs (AMD EPYC), summing to 82 s.", "BoltzTraP2, band interpolation and search for valleys (18 atoms, 16 bands, 117 irreducible k-points): 3 s on 4 vCPUs (AMD EPYC).", "Together these used 3.5 vCPU-hours."]}}